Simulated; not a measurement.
{"formula": "Ca2Mg(CO3)3", "space_group": "P31c", "property": "electric field gradients and quadrupole couplings", "method": {"name": "r²SCAN", "program": "dft", "known_error": "In our tests on 74 crystals, 83 quadrupole couplings of various elements lay typically 10% from the measured ones, and within 25% four times in five, though small ones can be far off."}, "notes": ["The gradients are for atoms at rest. Vzz is the tensor's principal value of largest size. A coupling is the size of eQVzz/h, for the isotope's tabulated quadrupole moment Q (Stone, IAEA, INDC(NDS)-0833, 2021). A site's number counts its element's sites in the structure's order.", "The remaining notes are on the crystal's structure and ground state.", "The gap in r²SCAN is typically 20 to 30% too narrow, by our tests."], "caution": "Some of these results are doubtful; see the notes after them.", "values": {"sites": {"Ca1": {"Vzz_1e21_V_per_m2": -3.12, "asymmetry": 0.0, "isotope": "43Ca", "quadrupole_coupling_size_MHz": 3.08, "highest_NQR_line_MHz": 0.66}, "Ca2": {"Vzz_1e21_V_per_m2": -1.8, "asymmetry": 0.0, "isotope": "43Ca", "quadrupole_coupling_size_MHz": 1.77, "highest_NQR_line_MHz": 0.38}, "Mg": {"Vzz_1e21_V_per_m2": -0.103, "asymmetry": 0.0, "Vzz_axis": "along c", "isotope": "25Mg", "quadrupole_coupling_size_MHz": 0.498, "highest_NQR_line_MHz": 0.149}, "C1": {"Vzz_1e21_V_per_m2": 3.14, "asymmetry": 0.0}, "C2": {"Vzz_1e21_V_per_m2": 3.14, "asymmetry": 0.0}, "C3": {"Vzz_1e21_V_per_m2": 3.19, "asymmetry": 0.0}, "O1": {"Vzz_1e21_V_per_m2": 12.4, "asymmetry": 0.92, "isotope": "17O", "quadrupole_coupling_size_MHz": 7.67, "highest_NQR_line_MHz": 2.05}, "O2": {"Vzz_1e21_V_per_m2": 12.4, "asymmetry": 0.92, "isotope": "17O", "quadrupole_coupling_size_MHz": 7.65, "highest_NQR_line_MHz": 2.05}, "O3": {"Vzz_1e21_V_per_m2": -12.1, "asymmetry": 0.99, "isotope": "17O", "quadrupole_coupling_size_MHz": 7.48, "highest_NQR_line_MHz": 1.98}}}, "structure": {"cell": {"a": 4.843, "c": 16.598}, "sites": [["Ca", "2a", 0, 0, 0], ["Ca", "2b", "1/3", "2/3", 0.1816], ["Mg", "2b", "1/3", "2/3", 0.8394], ["C", "2a", 0, 0, 0.2667], ["C", "2b", "1/3", "2/3", 0.4115], ["C", "2b", "1/3", "2/3", 0.5936], ["O", "6c", 0.0389, 0.2827, 0.7657], ["O", "6c", 0.0516, 0.6305, 0.4129], ["O", "6c", 0.0725, 0.6752, 0.5933]], "relaxed_in": "r²SCAN", "starting_structure": "a calculated one from the Materials Project"}, "ground_state": {"method": "r²SCAN", "program": "dft", "energy_above_hull_meV_per_atom": 12, "magnetic_order": "none"}, "notes_on_the_results": {"notes": ["Where the asymmetry is near 1, Vzz's sign and axis say little."]}, "run_times": {"this_property": ["r²SCAN single point with electric field gradients (30 atoms, 147 k-points): 11 s on 16 vCPUs (AMD EPYC)."]}}